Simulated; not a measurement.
{"formula": "NiAsTe", "space_group": "P2_1/c", "property": "optical response and colour of a metal", "method": {"name": "r²SCAN", "program": "dft", "known_error": "In our tests on 21 metals, its reflectance near 633 nm missed the measured one by 4 percentage points in the median, but by 19 to 28 in copper, TiN and AuAl₂, and in an earlier test by 38 in VN."}, "notes": ["The spectrum is that of independent particles, without local fields or spin–orbit coupling. The free electrons' damping isn't calculated, but taken as 0.1 eV. The transitions between bands are smeared by 0.1 eV, and their lifetimes, which would smooth peaks and dips, are left out.", "A reflectance is a flat surface's at normal incidence, and the colour is that of its mirror reflection in daylight. They and ε are means over polarisations. The film is free-standing and has that mean ε, and the sunlight is AM1.5G. The sphere is far smaller than the wavelength, and a value for a range is a mean over photon energy.", "The lowest plasmon is taken as the first energy at which ε₁ rises through zero with an ε₂ under 2, or under 5 if that zero is sharp. The strongest peak of energy loss can lie far higher."], "structure": {"cell": {"a": 6.338, "b": 6.064, "c": 6.32, "beta": 105.99}, "sites": [["Ni", "4e", 0.234, 0.0137, 0.2475], ["As", "4e", 0.1314, 0.1347, 0.8677], ["Te", "4e", 0.3491, 0.6281, 0.152]], "relaxed_in": "r²SCAN", "starting_structure": "a calculated one from the Alexandria database"}, "values": {"unscreened_plasma_energy_of_free_electrons_eV": 4.18, "least_unscreened_plasma_energy_over_polarisations_eV": 3.39, "polarisation_of_plasmon_and_onset": "in the direction in which the crystal conducts best", "lowest_plasmon_eV": 6.2, "interband_onset_eV": null, "reflectance_percent": {"450 nm": 57, "550 nm": 56, "633 nm": 55, "650 nm": 55}, "permittivity_at_633_nm": {"ε1": 4.7, "ε2": 26}, "interband_ε2": {"0.5 eV": 43, "0.75 eV": 25, "1 eV": 25, "1.25 eV": 24, "1.5 eV": 24, "2 eV": 26, "3 eV": 17, "5 eV": 7.4}, "colour_CIELAB": {"L*": 79, "a*": 0, "b*": -1, "C*": 1}, "sunlight_absorbed_by_an_opaque_piece_percent": 42, "daylight_through_a_10_nm_film_percent": 18, "width_of_hyperbolic_range_eV": 0.0, "absorption_of_a_small_sphere_in_water_um2_per_um3": {"400 to 700 nm": 12, "700 to 1350 nm": 5.2}, "mean_interband_ε2_from_800_to_2500_nm": 26}, "ground_state": {"method": "r²SCAN", "program": "dft", "energy_above_hull_meV_per_atom": 47, "magnetic_order": "none"}, "notes_on_the_results": {"notes": ["The free electrons' plasma energy is 4.18 eV (4.6 along b, 4.4 at 34° from a and 3.4 at 50° from c). The plasmon is given for light polarised in the direction in which the crystal conducts best. That polarisation's ε₁ first rises through zero at 1.19 eV, but with an ε₂ of 17 that is too damped to count as a plasmon. The lowest zero that is sharp, or has little loss, is the plasmon at 6.20 eV.", "For light polarised in the direction in which the crystal conducts best, the ε₂ of the transitions between bands is already over 1 at 0.3 eV, the lowest energy that is looked at, so no onset is given. A clear window, in which it stays under 1 just above the plasmon, is looked for only where the plasmon lies under 5 eV.", "At 633 nm, depending on the polarisation, the reflectance runs from 54 to 56%, a contrast of 3 points by the unrounded values.", "The absorption of a small sphere of it in water has no strong, clear peak between 0.5 and 5 eV, but rises to 69 μm² per μm³ by 5 eV. The sphere's plasmon needs ε₁ near −3.5 and a small ε₂.", "From 5.78 eV to 6.70 eV, ε₁ is negative for one polarisation and positive for another, and that is the widest of several such stretches. But to count as hyperbolic it has to be larger in size than ε₂ in both, and no such range is 0.05 eV wide. Within that stretch it comes nearest at 6.16 eV, where ε is −4.2 + 5.2i at 36° from a and 1.7 + 5.2i at 52° from c."]}, "run_times": {"this_property": ["r²SCAN single point with independent-particle optics (12 atoms, 240 k-points, 120-point k-mesh for the optics, 188 bands, k·p interpolation between the k-points): 64 s on 16 vCPUs (AMD EPYC)."]}}